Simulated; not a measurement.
{"formula": "AgGaS2", "space_group": "I-42d", "property": "Raman spectrum", "method": {"name": "harmonic modes at Γ, from force constants, Born charges and Raman tensors by perturbation theory in r²SCAN, with Placzek's formula for a powder's areas at 532 nm and 300 K, off resonance", "program": "The DFT code, with our own scripts for the modes, their symmetries and their areas", "known_error": "In our tests on 40 insulators, half of 110 measured Raman lines were met within 1.4%, and nine in ten within 7%; the line of largest area was the one that is measured strongest in 8 of 10 crystals (whose spectra we took from memory), and no efficiency was set against a measured one."}, "notes": ["Strongest means of largest area. Widths aren't calculated, and a narrow line may stand taller.", "Only a few kinds of bond are examined in naming a mode's motion, so it may also stretch others.", "The remaining notes are on the crystal's structure and ground state.", "r²SCAN puts Cu's and Ag's filled d levels too high, so such a compound's gap is typically 0.6 to 1.1 eV too narrow, and can close."], "caution": "Some of these results are doubtful; see the notes after them.", "values": {"lines_allowed_by_symmetry": 13, "strongest_line_cm-1": 289, "strongest_line_percent_of_area": 60, "strongest_line_efficiency_1e-9_per_cm_per_sr": 2400, "total_efficiency_1e-9_per_cm_per_sr": 4000, "lines": [{"frequency_cm-1": 35, "symmetry": "E", "area_percent_of_strongest": null, "kinetic_energy_and_motion": "Ag 82%"}, {"frequency_cm-1": 56, "symmetry": "B1", "area_percent_of_strongest": "<1", "kinetic_energy_and_motion": "Ag 93%"}, {"frequency_cm-1": 64, "symmetry": "B2", "area_percent_of_strongest": 14, "kinetic_energy_and_motion": "Ag 49%, Ga 39%"}, {"frequency_cm-1": 97, "symmetry": "E", "area_percent_of_strongest": 5, "kinetic_energy_and_motion": "Ga 43%, Ag 43%"}, {"frequency_cm-1": 157, "symmetry": "E", "area_percent_of_strongest": 8, "kinetic_energy_and_motion": "Ga 64%, S 19%, Ag 17%"}, {"frequency_cm-1": 189, "symmetry": "B1", "area_percent_of_strongest": 1, "kinetic_energy_and_motion": "Ga 76%, S 17%"}, {"frequency_cm-1": 205, "symmetry": "B2", "area_percent_of_strongest": 14, "kinetic_energy_and_motion": "S 80%"}, {"frequency_cm-1": 218, "symmetry": "E", "area_percent_of_strongest": 22, "kinetic_energy_and_motion": "S 85%"}, {"frequency_cm-1": 289, "symmetry": "A1", "area_percent_of_strongest": 100, "kinetic_energy_and_motion": "S 100%"}, {"frequency_cm-1": 314, "symmetry": "E", "area_percent_of_strongest": 1, "kinetic_energy_and_motion": "S 60%, Ga 40%; stretches Ga–S"}, {"frequency_cm-1": 327, "symmetry": "B1", "area_percent_of_strongest": "<1", "kinetic_energy_and_motion": "S 80%, Ga 20%; stretches Ga–S"}, {"frequency_cm-1": 356, "symmetry": "B2", "area_percent_of_strongest": "<1", "kinetic_energy_and_motion": "S 82%, Ga 18%; stretches Ga–S"}, {"frequency_cm-1": 359, "symmetry": "E", "area_percent_of_strongest": "<1", "kinetic_energy_and_motion": "S 83%, Ga 17%; stretches Ga–S"}], "optical_modes_by_where_symmetry_allows_them": {"Raman": "A1 + 3B1", "Raman and infrared": "3B2 + 6E", "neither Raman nor infrared": "2A2"}, "mean_electronic_permittivity": 6.24}, "measured": ["The measured highest zone-centre phonon that isn't an LO mode is 368 cm⁻¹, a transverse E mode (quoted by Yang et al., Materials, 2018).", "A measured frequency includes anharmonicity, which a harmonic one leaves out, and a mode that the measurement doesn't see can lie higher.", "Measured: electronic permittivity 5.7 (optical reflectivity).", "Measured: electronic permittivity 5.7 (chalcopyrite)."], "structure": {"cell": {"a": 5.756, "c": 10.391}, "sites": [["Ag", "4a", 0, 0, 0], ["Ga", "4b", 0, 0, 0.5], ["S", "8d", 0.2893, 0.25, 0.125]], "relaxed_in": "r²SCAN", "starting_structure": "a measured one from the Crystallography Open Database"}, "ground_state": {"method": "r²SCAN", "program": "dft", "energy_above_hull_meV_per_atom": 0, "magnetic_order": "none"}, "notes_on_the_results": {"notes": ["Its lines under 50 cm⁻¹ aren't counted among the strongest, in the shares or in the efficiencies. They lie close to the laser's own line, and their areas go nearly as the inverse square of an unsure frequency. As calculated, and in percent of the strongest line above 50 cm⁻¹, the area is under 1 at 35 cm⁻¹.", "In the vibration at 289 cm⁻¹, with the largest move of an atom taken as 0.1 Å, the first-order changes of length include +0.05 Å for Ga–S (2.29 Å long) and −0.07 Å for Ag–S (2.56 Å long).", "With a least direct gap of only 1.57 eV in r²SCAN, the Raman strengths are rough, and in our test a gap of 1.2 eV gave ZnO the wrong strongest line. They grow fast as a gap narrows, so any error in the gap shows in them, and a laser of 2.33 eV that is near the real gap, or above it, gives other strengths, by resonance.", "Polar modes are given at their transverse frequencies, with only the Raman area that is scattered within about 15 cm⁻¹ of those. Their longitudinal and oblique waves scatter at other frequencies, up to 389 cm⁻¹, and are left out of the lines, the total and the shares.", "A separate calculation of its harmonic spectrum, by frozen waves, found no imaginary mode at its own wavevectors."]}, "run_times": {"this_property": ["r²SCAN DFPT Γ-point phonons, permittivity and Born charges with their ground state (8 atoms, 5×5×5 k-mesh, further k-points of its own for the field's response): 34 s on 16 vCPUs (AMD EPYC).", "r²SCAN DFPT Raman tensors and χ⁽²⁾ with their ground state (8 atoms, 4×4×4 k-mesh, 7×7×7 k-mesh for the density and further k-points of its own for the field's response): 2.1 min on 16 vCPUs (AMD EPYC).", "Together these used 43 vCPU-minutes."]}}